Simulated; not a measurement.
{"formula": "CdSnF6", "space_group": "R-3", "property": "point defect", "of": {"defect": "In on Cd's site"}, "method": {"name": "r²SCAN supercell at one k-point, searched from several starting structures in PBEsol, corrected for its size, and set against HSE06's band edges", "program": "VASP 6.6.1, with our DFT code for the band edges and the permittivity, and pydefect 0.10.1 for the correction"}, "notes": ["Charges from +1 to −1 were calculated, in a supercell of 48 atoms whose images lie 9.5 Å apart. There, at one mean-value k-point, away from Γ, VASP relaxed ten defect structures with PBEsol, and then, with r²SCAN, the best at each charge that the defect held. A relaxation stops, often at its first step in the second functional, once it is predicted to gain under 4 meV more in the first or 8 meV in the second, and that gain is counted. One that runs out of steps may have up to 50 meV left. The size correction (after Kumagai and Oba) uses a static permittivity of 5.4 to 6.0 by axis.", "The remaining notes are on the crystal's structure and ground state.", "The gap of a halide in r²SCAN is typically 25 to 35% too narrow, by our tests."], "caution": "Some of these results are doubtful; see the notes after them.", "values": {"host_band_gap_eV": 6.25, "stable_charges": [1, 0], "further_charges_may_be_stable": true, "transition_levels": [{"charges": "+1/0", "above_valence_band_eV": null, "below_conduction_band_eV": null}], "formation_energy_with_fermi_level_at_valence_band_top_eV": {"+1": -4.69, "0": null, "-1": 7.32}, "formation_energy_with_fermi_level_in_mid_gap_eV": -1.56, "growth_for_these_energies": {"favours_the_defect": "most", "chemical_potentials_from_elements_at_0_K_eV": {"In": -2.26, "Cd": -1.78}, "in_equilibrium_with": ["solid InF₃ from the Materials Project", "solid Sn₃F₈ from the Materials Project", "solid InSnF₇ (structure by analogy)"]}, "unpaired_electrons": {"+1": 0, "0": 1}}, "structure": {"cell": {"a": 5.287, "c": 14.849}, "sites": [["Cd", "3a", 0, 0, 0], ["Sn", "3b", 0, 0, 0.5], ["F", "18f", 0.0158, 0.3109, 0.5775]], "relaxed_in": "r²SCAN", "starting_structure": "a calculated one from the Materials Project"}, "ground_state": {"method": "r²SCAN", "program": "our DFT code", "energy_above_hull_meV_per_atom": 0, "magnetic_order": "none"}, "notes_on_the_results": {"notes": ["Aligned by the mean electrostatic potential, HSE06's valence-band top lies 1.00 eV below r²SCAN's, and its conduction-band bottom 0.38 eV above r²SCAN's, whose gap is 4.87 eV with the supercell's settings. These values leave out spin–orbit coupling, which hardly changes the ground state's gap. Unless it is said below, a deep level stays put while those edges move, so its depth changes by that edge's shift.", "It isn't known whether the defect can turn negative.", "At a charge of +1, it has 6 F at 2.09 Å, where Cd had 6 F at 2.23 Å. At a charge of 0 the defect has the localised electron. 53% of its orbital is on one In. The In's 6 bonds to F, of 2.09 Å, lengthen by 0.17 Å.", "The following capture's numbers are only for information, and aren't settled, since the energy of one of its two charges isn't. At a charge of 0 the defect can capture a hole from the valence-band top, which frees 5.06 eV. The atoms then move, by 3.0 amu^½ Å in mass-weighted distance, and give 1.60 eV to phonons, so the emission peaks at 3.46 eV. Of that relaxation, 0.56 eV is the correction for the cell's size, mostly for the ions' polarisation beyond it. The motion and its forces are only those within the cell. By the forces that set off that motion, the phonons' mean energy is 53 meV, and so the Huang–Rhys factor is 30. That makes the band 0.69 eV wide at half its height in the cold, and 0.78 eV at 300 K. The two states' parabolas cross 1.9 eV up, which is the classical barrier to capture without light. Any error in HSE06's gap passes into these energies.", "At a charge of −1 the extra electrons spread widely from each of the search's usual starting structures that settled in PBEsol, whose conduction band lies too low. So three distorted starting structures were relaxed again at a k-point where that band lies 0.87 eV higher. The lowest structure that kept those electrons localised was relaxed in r²SCAN at the usual k-point, and kept them there too.", "At a charge of 0 the electron is loosely trapped. In our tests such ones came out up to 1.1 eV deeper than in HSE06, so that charge's energy and levels aren't settled.", "These numbers aren't settled, and are only for information. With the Fermi level at the valence-band top, the formation energy came out at 0.37 eV at a charge of 0. A localised carrier's energy is from an orbital of the distorted cell without it, and moves with its band edge from r²SCAN to HSE06. Counted from the valence-band top, the runs put the level (+1/0) at 5.06 eV.", "F₂ is taken as no richer than at 1000 K and 1 bar, and all else is at 0 K. With the Fermi level less than 4.69 eV above the valence-band top its energy is below zero, so it would form until it had pushed the Fermi level back.", "Only the nearest neighbours are listed, so longer bonds may be left out. HSE06 often makes so wide a gap too narrow, by a few tenths of an eV or, in the widest, by over 2 eV, so levels may lie further from one edge or both than is given, and one just inside the true gap may be missed. The edges' error also passes into the formation energies of charged states, and of those with a shallow or localised carrier."], "on_the_method": {"known_error": "Twenty donors' levels were 0.15 eV from measured ones on average, but the seven deeper than 0.1 eV were 0.4 off and the worst 1.4; formation energies were 0.5 eV off for Schottky and Frenkel pairs, nearly all in halides, and a like calculation of neutral oxygen vacancies was 0.8 eV off."}}, "run_times": {"this_property": ["Our DFT code, r²SCAN single point (8 atoms, 98 k-points): 4 s on 4 vCPUs (AMD EPYC 9R45).", "Our DFT code, HSE06 single point with band energies (8 atoms, 50 k-points, bands at 1 k-point): 19 s on 16 vCPUs (AMD EPYC).", "Our DFT code, r²SCAN single point with band energies (8 atoms, 196 k-points, bands at 4 k-points): 7 s on 4 vCPUs (Intel Xeon).", "Our DFT code, r²SCAN DFPT Γ-point phonons, permittivity and Born charges with their ground state (8 atoms, 98 k-points, further k-points of its own for the field's response): 18 s on 16 vCPUs (AMD EPYC).", "pydefect, finite-size charge corrections, 14 runs: 2 to 3 s each on 4 vCPUs (AMD EPYC), summing to 39 s.", "Its runs, timed or not, include those on the perfect crystal, and any on an element, but not those behind its hull of competing phases."]}}